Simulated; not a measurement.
{"formula": "Rb4CeSc3Te8", "space_group": "R-3m", "property": "relaxed structure and formation energy", "method": {"name": "r²SCAN+rVV10", "program": "dft", "known_error": "On compounds with a large volume per atom in our tests, it missed measured formation enthalpies by 0.06 eV per atom and volumes by 1.7% on average."}, "notes": ["A learned potential took the relaxation's first steps, and DFT finished it. No distortion of lower symmetry was looked for, except any that an order of spins or orbitals brings, so the crystal may be unstable against one.", "The hull is built from a list of measured and predicted phases of these elements, in the same method. Most of those were relaxed by a learned potential and then loosely by DFT, which in a few left the potential's cell as it was.", "In our tests the cohesive energies of 22 transition metals missed by 0.4 eV per atom on average, and a compound carries its elements' errors in proportion.", "A label such as Rb1 counts that element's sites, in the structure's order.", "The formation energy is relative to bcc Rb, fcc Ce, hcp Sc (ferromagnetic in r²SCAN+rVV10, unlike the real metal; the moments lower that metal by about 40 meV per Sc atom) and trigonal Te.", "Our list of phases has no other structure of this formula, so none was compared.", "r²SCAN leaves the 4f electron of trivalent Ce at the Fermi level, which can make an insulator a metal. A partly filled 4f shell has several states in r²SCAN, and a calculation can end in one that is up to 0.1 eV per atom above the lowest.", "Beside the open 4f shell of trivalent Ce, Eu or Yb, the gap in r²SCAN+rVV10 usually opens at the 4f levels, and was 4 to 8 times too narrow in our tests on five oxides.", "r²SCAN+rVV10 can choose the wrong magnetic order, or give one to a crystal that really has none.", "The moment on Ce is the spin alone, without the orbital moment, which opposes the spin and is usually larger."], "caution": "Some of these results are doubtful; see the notes after them.", "structure": {"cell": {"a": 8.8, "c": 25.212}, "sites": [["Rb", "3a", 0, 0, 0], ["Rb", "9e", 0.5, 0, 0], ["Ce", "3b", 0, 0, 0.5], ["Sc", "9d", 0.5, 0, 0.5], ["Te", "6c", 0, 0, 0.2299], ["Te", "18h", 0.1577, 0.8423, 0.101]], "relaxed_in": "r²SCAN+rVV10", "before_relaxation": {"source": "a calculated one from the Alexandria database", "space_group": "R-3m", "cell": {"a": 8.863, "c": 25.534}, "sites": [["Rb", "3a", 0, 0, 0], ["Rb", "9e", 0.5, 0, 0], ["Ce", "3b", 0, 0, 0.5], ["Sc", "9d", 0.5, 0, 0.5], ["Te", "6c", 0, 0, 0.2291], ["Te", "18h", 0.1583, 0.8417, 0.1019]]}}, "values": {"formation_energy_eV_per_atom": -1.504, "energy_above_hull_meV_per_atom": 18, "cohesive_energy_eV_per_atom": 4.03, "band_gap_eV": 0.57, "density_g_per_cm3": 4.83, "volume_Å3_per_atom": 35.22, "magnetic_order": "ferromagnetic", "kind_of_order_is_decided_in_this_method": false, "net_moment_μB_per_formula_unit": 1.0, "dimensions_of_bonding": 3, "is_polar": false, "nearest_neighbours_Å": {"Sc–Te": 2.98, "Ce–Te": 3.15, "Rb–Te": 3.5}, "neighbours": {"Rb1": "6 Te at 3.50 Å", "Rb2": "6 Te (2 at 3.64 and 4 at 3.65 Å) [RbTe₆ octahedron, angles 74 to 106°]", "Ce": "6 Te at 3.15 Å [CeTe₆ octahedron, angles 85 to 95°]", "Sc": "6 Te (4 at 2.98 and 2 at 3.00 Å) [ScTe₆ octahedron, angles 85 to 95°]", "Te1": "3 Sc at 3.00 Å and 3 Rb at 3.64 Å", "Te2": "2 Sc at 2.98 Å, 1 Ce at 3.15 Å and 3 Rb (1 at 3.50 and 2 at 3.65 Å)"}, "lowest_mixture_of_other_formulas": [{"formula": "RbScTe2", "space_group": "R-3m", "share_of_atoms": 0.75, "formation_energy_eV_per_atom": -1.474, "structure_is_by_analogy": true}, {"formula": "RbCeTe2", "space_group": "R-3m", "share_of_atoms": 0.25, "formation_energy_eV_per_atom": -1.664, "structure_is_from": "the Materials Project"}], "energy_above_that_mixture_meV_per_atom": 18}, "notes_on_the_results": {"notes": ["Through its 6 Te, Ce shares edges with 6 Sc. Through its 6 Te, Sc shares edges with 2 Ce and 4 Sc. That count leaves out Rb.", "The magnetic order is undecided, since the lowest states are too close to rank with confidence.", "The magnetic order is in doubt, since the runs that ranked the orders may have filled the orbitals differently.", "Whether the band gap is direct is left open, since the calculated cell is nearly 4 copies of a smaller one, whose bands it folds together. The calculation leaves out spin–orbit coupling, which may narrow or close its gap. In our tests on 257 tellurides, it took 0.2 eV off the gap in the median, and up to 0.6.", "Its bands and formation energy have no values with spin–orbit coupling, since the further runs for that didn't find the crystal's gap again, even without the coupling. In r²SCAN+rVV10 their gaps are 0.51 eV with it and 0.33 eV without it, on their own k-mesh."]}, "run_times": {"relaxation_and_ground_state": ["The learned potential PET-MAD, first guess at the structure, which DFT may not use (16 atoms): 9 s on 4 vCPUs (AMD EPYC).", "r²SCAN+rVV10 single point, 2 runs (16 atoms): 97 s (50 k-points, light settings) and 2.2 min (25 k-points, spin-polarised) on 4 vCPUs (Intel Xeon).", "r²SCAN+rVV10 single point, 7 runs (spin-polarised): from 35 s (16 atoms, 4×4×4 k-mesh, light settings) to 7.6 min (32 atoms, 49 k-points) on 16 vCPUs, summing to 16 min.", "r²SCAN+rVV10 relaxation, 3 runs (spin-polarised): from 3.4 min (32 atoms, 49 k-points, 2 steps) to 3.9 min (16 atoms, 108 k-points, 2 steps) on 16 vCPUs (Intel Xeon), summing to 11 min.", "r²SCAN+rVV10 relaxation (32 atoms, 49 k-points, spin-polarised, 4 steps): 13 min on 32 vCPUs (Intel Xeon).", "r²SCAN+rVV10 single point with band energies, 3 runs (16 atoms, spin-polarised): from 45 s (25 k-points, bands at 11 k-points) to 2.1 min (108 k-points, bands at 33 k-points) on 16 vCPUs (Intel Xeon), summing to 4.8 min.", "r²SCAN+rVV10+SOC single point with band energies (16 atoms, 25 k-points, bands at 11 k-points): 4.7 min on 16 vCPUs (Intel Xeon).", "Together these used 17 vCPU-hours."]}}